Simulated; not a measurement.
{"material": "amorphous SiO₂/largely crystalline HfO₂ with an oxide layer of 75% Be and 25% In", "family": "dipole layers between amorphous silica and largely crystalline hafnia", "design": {"dopant": "In", "codopant": "Be", "share": 75}, "added_cations_1e14_per_cm2": {"Be": 5.44, "In": 1.81}, "method": "Learned potentials made this structure. NEP89 quenched the two films, and PET-MAD relaxed them, and then, with every mass set to 25 u, melted the middle of the stack at 5000 K, held it at 3200 K for 4.5 ps, cooled it to 1400 K in 9 ps and then to 100 K, and relaxed it. r²SCAN at 500 eV (PAW, Γ point, dipole correction) then relaxed it for up to 12 steps, towards 0.12 eV/Å. Atoms tagged 0 stayed where the potentials put them, and those tagged 2 moved as one body. The undoped stacks' and crystalline oxides' values were calculated beforehand in the DFT code, with the same PAW files. A threshold shift is the vacuum step of a blank, which is the same stack with a layer of HfO₂, less this stack's.", "check_against_measurements": "This method missed its check: for six elements, differences between mean shifts were 0.32 V off, where 0.25 was allowed and predicting no change gives 0.44. That supports a large change's direction, and not its size. The other quantities are unchecked. No measured shift was compared for Be. No measured shift was compared for In.", "limits": "There is no silicon channel, gate metal or fixed charge, and the layer was put at the interface by hand. The potentials have no explicit long-range electrostatics. PET-MAD's energies favour large dipoles more than r²SCAN's do, so it probably exaggerates differences between layers. The slab's free faces can set its gap. The melt's height is fixed by an assumed volume for each oxide, which the added thickness mostly repeats.", "note": "This is one small glass. Its step scatters from glass to glass by 0.6 to 1.2 V, depending on the layer, so only the mean of many is a prediction. A state's shares are as the DFT code divides it among the atoms, and another division would give other shares.", "zero_of_the_shifts": "The blank only adds HfO₂ to HfO₂, which should shift nothing, yet its vacuum step lies 0.26 ± 0.05 V from that of the stack with no layer, for an unknown cause. So the zero of these shifts is unsure by about that much, and those from the blank were mostly more negative than the measured ones.", "threshold_shift_of_all_cells_V": {"mean": 0.143, "standard_error": 0.076, "cells": 128, "mean_from_the_stack_with_no_layer": 0.407}, "r2SCAN": {"vacuum_step_hafnia_less_silica_eV": -1.104, "slab_gap_eV": 4.365, "highest_filled_state_shares": {"O": 0.94, "Si": 0.0, "Hf": 0.05, "In": 0.0, "Be": 0.0}, "lowest_empty_state_shares": {"O": 0.4, "Si": 0.0, "Hf": 0.59, "In": 0.0, "Be": 0.01}, "threshold_shift_V": -0.489, "largest_force_left_eV_per_angstrom": 1.589, "dopants": {"Be": {"effective_coordination_number": 3.18, "oxygen_bond_angstrom": 1.591, "share_of_its_oxygens_on_Si": 0.29, "share_of_its_oxygens_on_Hf": 0.76}, "In": {"effective_coordination_number": 5.31, "oxygen_bond_angstrom": 2.127, "share_of_its_oxygens_on_Si": 0.64, "share_of_its_oxygens_on_Hf": 0.55}}, "Si_O_Si_bridges": 43, "oxygens_on_one_Si": 10, "O_O_bonds": 0}, "structure_from_the_learned_potentials": {"cell_angstrom": [10.5, 10.5, 28.0], "elements": "O O O Si O O Si O O Si Si Si O O Si Si O Si O Si O Si Si Si O O Si O Si O O O Si Si O O Si O O Si O O Si O O O O O O O O O O Si O Si Si O O Si O O O O O O O O Si O O O O O O O Hf Hf Hf Hf Hf Hf O Hf O Hf O O O O Hf O Hf O O O Hf O O Hf O O O O O O Hf Hf O O O O Hf Hf O O O O O O O O O O Hf O O O O O Hf Hf Hf Hf O Hf O Hf O O O O O Hf In Be O O In O Be O Be O O O O Be O Be Be", "tags": "10010000100000111011110111110010001010000100001011110011000110000111010121122221211111121222112222112211111121212121211121222121221122221212122111111111111111111", "positions_angstrom": [[1.833, 10.063, 13.033], [1.394, 6.51, 7.518], [8.62, 4.161, 5.261], [0.133, 6.988, 11.197], [8.257, 10.079, 8.8], [5.277, 7.773, 5.732], [3.845, 8.242, 6.3], [9.301, 0.424, 6.699], [5.17, 8.255, 10.277], [4.896, 7.31, 9.011], [1.675, 0.043, 8.886], [8.517, 4.153, 8.389], [9.757, 8.275, 7.432], [2.667, 0.768, 7.849], [7.495, 0.765, 9.762], [8.616, 1.855, 12.407], [8.407, 7.588, 14.074], [6.628, 7.547, 6.586], [4.06, 6.132, 9.788], [2.758, 0.221, 11.916], [4.342, 2.444, 10.206], [6.875, 8.469, 13.867], [4.367, 3.67, 6.303], [5.57, 9.434, 11.285], [9.868, 9.646, 14.605], [9.801, 5.713, 11.747], [8.394, 4.897, 11.435], [10.131, 8.238, 12.134], [2.022, 5.938, 6.136], [6.277, 7.185, 8.153], [6.17, 0.065, 10.363], [3.202, 4.806, 6.169], [3.911, 0.792, 6.839], [8.727, 9.536, 7.35], [6.724, 2.175, 9.286], [3.847, 7.892, 7.904], [10.044, 8.262, 13.762], [3.892, 2.138, 5.881], [4.679, 3.568, 7.893], [0.535, 7.675, 8.239], [0.061, 2.708, 6.429], [7.32, 1.587, 13.329], [7.195, 4.681, 5.931], [7.486, 8.92, 6.519], [1.434, 8.998, 8.482], [0.747, 5.16, 5.419], [9.591, 5.677, 15.446], [3.81, 9.864, 6.058], [10.368, 7.189, 9.628], [8.508, 1.089, 10.957], [6.714, 8.972, 12.341], [2.789, 1.818, 14.806], [7.202, 4.192, 7.469], [10.064, 4.243, 6.08], [7.132, 5.639, 12.086], [3.142, 5.965, 11.145], [5.148, 2.332, 8.821], [7.341, 6.294, 5.87], [0.371, 0.977, 8.685], [3.731, 3.112, 11.529], [2.238, 0.082, 10.389], [2.702, 7.331, 5.546], [9.688, 4.899, 7.532], [8.979, 2.593, 8.505], [5.714, 4.137, 5.453], [1.754, 6.802, 11.272], [2.868, 1.877, 12.197], [8.273, 4.832, 9.809], [9.943, 1.676, 7.554], [2.834, 4.376, 11.089], [5.21, 1.019, 7.835], [4.223, 9.974, 12.039], [10.071, 0.723, 22.739], [3.352, 9.312, 15.131], [10.087, 1.749, 18.423], [1.322, 3.116, 20.723], [3.074, 4.533, 21.205], [1.322, 1.871, 22.311], [8.328, 7.115, 22.314], [9.883, 5.57, 17.571], [6.574, 4.534, 21.204], [8.443, 2.773, 18.714], [2.722, 7.21, 18.573], [8.676, 8.433, 18.607], [10.37, 2.787, 15.425], [1.233, 0.611, 18.467], [6.62, 1.694, 18.42], [8.333, 8.365, 20.732], [5.555, 1.136, 15.69], [1.323, 5.644, 20.924], [10.074, 9.78, 21.217], [1.325, 8.365, 20.731], [0.718, 4.491, 15.013], [1.29, 5.017, 16.883], [10.078, 8.412, 22.694], [3.073, 8.414, 22.687], [8.323, 1.868, 22.309], [3.071, 3.166, 22.68], [5.145, 6.698, 17.738], [6.551, 5.293, 17.18], [10.072, 3.164, 22.685], [4.822, 0.395, 20.921], [10.24, 9.711, 19.118], [10.487, 7.207, 18.566], [6.672, 9.287, 18.992], [2.906, 9.725, 19.145], [4.485, 8.431, 18.651], [3.596, 0.536, 16.085], [4.825, 5.648, 20.916], [10.047, 1.527, 13.016], [6.571, 3.165, 22.675], [3.306, 4.376, 19.05], [3.071, 9.782, 21.213], [6.659, 0.135, 17.162], [3.078, 5.971, 22.733], [6.586, 4.263, 19.003], [8.325, 0.392, 20.925], [9.775, 4.386, 19.105], [6.922, 5.415, 15.165], [3.328, 1.637, 17.963], [3.073, 0.725, 22.736], [4.808, 4.188, 16.956], [1.321, 0.393, 20.926], [4.82, 3.122, 20.721], [6.573, 9.783, 21.213], [8.401, 9.496, 16.989], [6.575, 5.972, 22.732], [4.86, 9.728, 17.239], [8.329, 3.116, 20.723], [8.326, 5.645, 20.921], [2.948, 7.72, 14.159], [4.693, 2.96, 18.595], [4.822, 1.871, 22.305], [4.826, 7.118, 22.311], [10.074, 5.97, 22.737], [10.075, 4.531, 21.209], [3.865, 6.472, 12.538], [1.325, 7.116, 22.315], [3.242, 6.379, 15.513], [6.576, 8.414, 22.685], [2.136, 4.142, 13.828], [4.824, 8.37, 20.729], [6.571, 0.725, 22.733], [3.268, 5.638, 17.385], [5.596, 5.476, 13.406], [8.633, 10.119, 15.493], [8.171, 1.216, 15.863], [8.609, 3.46, 12.076], [0.807, 0.86, 14.432], [7.13, 9.761, 14.84], [8.933, 2.582, 15.944], [8.349, 3.773, 16.948], [6.867, 1.048, 14.652], [0.891, 7.461, 14.239], [1.439, 0.266, 16.588], [4.545, 3.551, 12.901], [8.079, 6.614, 17.74], [1.357, 7.642, 19.251], [5.633, 7.524, 14.215], [3.105, 2.95, 13.798], [8.263, 6.142, 14.827]]}, "structure_after_r2SCAN": {"cell_angstrom": [10.5, 10.5, 28.0], "elements": "O O O Si O O Si O O Si Si Si O O Si Si O Si O Si O Si Si Si O O Si O Si O O O Si Si O O Si O O Si O O Si O O O O O O O O O O Si O Si Si O O Si O O O O O O O O Si O O O O O O O Hf Hf Hf Hf Hf Hf O Hf O Hf O O O O Hf O Hf O O O Hf O O Hf O O O O O O Hf Hf O O O O Hf Hf O O O O O O O O O O Hf O O O O O Hf Hf Hf Hf O Hf O Hf O O O O O Hf In Be O O In O Be O Be O O O O Be O Be Be", "tags": "10010000100000111011110111110010001010000100001011110011000110000111010121122221211111121222112222112211111121212121211121222121221122221212122111111111111111111", "positions_angstrom": [[1.622, 10.007, 12.763], [1.394, 6.51, 7.518], [8.62, 4.161, 5.261], [0.162, 6.803, 11.137], [8.257, 10.079, 8.8], [5.277, 7.773, 5.732], [3.845, 8.242, 6.3], [9.301, 0.424, 6.699], [5.108, 8.258, 10.254], [4.896, 7.31, 9.011], [1.675, 0.043, 8.886], [8.517, 4.153, 8.389], [9.757, 8.275, 7.432], [2.667, 0.768, 7.849], [7.535, 0.736, 9.853], [8.731, 1.901, 12.516], [8.416, 7.136, 14.038], [6.628, 7.547, 6.586], [4.089, 6.062, 9.724], [2.786, 0.093, 11.867], [4.259, 2.339, 10.111], [6.895, 8.013, 13.786], [4.367, 3.67, 6.303], [5.583, 9.323, 11.338], [9.753, 9.28, 14.446], [9.902, 5.471, 11.658], [8.403, 4.852, 11.412], [10.067, 7.991, 12.076], [2.022, 5.938, 6.136], [6.277, 7.185, 8.153], [6.29, -0.002, 10.552], [3.202, 4.806, 6.169], [3.911, 0.792, 6.839], [8.727, 9.536, 7.35], [6.717, 2.121, 9.361], [3.847, 7.892, 7.904], [9.95, 7.844, 13.694], [3.892, 2.138, 5.881], [4.679, 3.568, 7.893], [0.535, 7.675, 8.239], [0.061, 2.708, 6.429], [7.794, 1.459, 13.794], [7.195, 4.681, 5.931], [7.486, 8.92, 6.519], [1.434, 8.998, 8.482], [0.747, 5.16, 5.419], [9.563, 4.832, 14.997], [3.81, 9.864, 6.058], [10.387, 7.095, 9.594], [8.561, 1.075, 11.098], [6.676, 8.67, 12.328], [2.704, 1.231, 14.77], [7.202, 4.192, 7.469], [10.064, 4.243, 6.08], [7.216, 5.659, 12.048], [3.167, 5.801, 11.047], [5.148, 2.332, 8.821], [7.341, 6.294, 5.87], [0.371, 0.977, 8.685], [3.798, 3.02, 11.471], [2.333, 0.068, 10.332], [2.702, 7.331, 5.546], [9.688, 4.899, 7.532], [8.979, 2.593, 8.505], [5.714, 4.137, 5.453], [1.785, 6.661, 11.255], [3.043, 1.729, 12.213], [8.238, 4.783, 9.808], [9.943, 1.676, 7.554], [2.795, 4.227, 11.033], [5.21, 1.019, 7.835], [4.239, 9.876, 12.067], [10.014, -0.39, 22.387], [3.287, 8.744, 14.621], [10.03, 0.663, 18.326], [1.265, 2.003, 20.371], [3.017, 3.42, 20.852], [1.264, 0.758, 21.959], [8.27, 6.002, 21.962], [9.867, 4.494, 17.196], [6.517, 3.421, 20.851], [8.381, 1.711, 18.323], [2.651, 6.136, 18.261], [8.658, 7.348, 18.288], [10.274, 1.905, 15.526], [1.2, -0.402, 18.25], [6.506, 0.642, 18.322], [8.276, 7.252, 20.379], [5.505, 0.467, 15.657], [1.266, 4.531, 20.572], [10.017, 8.666, 20.865], [1.268, 7.252, 20.378], [0.42, 3.464, 14.428], [1.199, 4.069, 16.394], [10.02, 7.299, 22.341], [3.016, 7.3, 22.335], [8.266, 0.755, 21.957], [3.014, 2.053, 22.327], [5.09, 5.677, 17.489], [6.481, 4.355, 16.875], [10.015, 2.051, 22.332], [4.765, -0.718, 20.568], [10.227, 8.603, 18.776], [10.429, 6.115, 18.233], [6.56, 8.216, 18.67], [2.823, 8.657, 18.802], [4.396, 7.38, 18.293], [3.555, -0.242, 15.868], [4.768, 4.535, 20.564], [10.279, 1.973, 13.118], [6.514, 2.052, 22.323], [3.247, 3.345, 18.705], [3.014, 8.669, 20.861], [6.539, -0.885, 17.04], [3.021, 4.858, 22.38], [6.513, 3.24, 18.664], [8.268, -0.722, 20.572], [9.727, 3.31, 18.733], [6.928, 4.792, 14.92], [3.277, 0.632, 17.784], [3.016, -0.388, 22.383], [4.736, 3.236, 16.586], [1.264, -0.72, 20.574], [4.763, 2.008, 20.368], [6.515, 8.669, 20.86], [8.325, 8.518, 16.748], [6.518, 4.858, 22.379], [4.735, 8.745, 16.881], [8.272, 2.003, 20.37], [8.268, 4.531, 20.568], [2.784, 7.023, 14.036], [4.684, 1.987, 18.247], [4.764, 0.758, 21.953], [4.769, 6.004, 21.958], [10.016, 4.856, 22.384], [10.017, 3.418, 20.856], [3.902, 6.228, 12.439], [1.268, 6.003, 21.963], [3.282, 5.809, 15.398], [6.519, 7.3, 22.332], [2.177, 3.621, 13.738], [4.767, 7.257, 20.376], [6.513, -0.388, 22.381], [3.123, 4.589, 17.018], [5.656, 5.207, 13.285], [8.61, 9.49, 15.528], [8.134, 0.444, 16.144], [8.455, 3.437, 12.149], [0.734, 0.316, 14.432], [7.133, 9.33, 14.728], [8.747, 1.806, 15.65], [8.215, 2.955, 16.629], [6.902, 0.496, 14.77], [0.758, 7.054, 14.178], [1.431, -0.605, 16.329], [4.969, 3.464, 12.452], [8.062, 5.62, 17.388], [1.29, 6.568, 18.905], [5.72, 7.077, 14.238], [2.856, 2.308, 13.75], [8.25, 5.532, 14.613]]}, "run_times": ["melt and quench of 2 cells with the learned potential PET-MAD, 64 runs (161 atoms): 4,097 to 6,039 s each on 4 vCPUs (AMD EPYC).", "r²SCAN relaxation, 128 runs (161 atoms): 120 to 942 s each on 16 vCPUs (AMD EPYC, Intel Xeon).", "HSE06 single point, 4 runs (161 atoms): 430 to 622 s each on 16 vCPUs (AMD EPYC)."]}